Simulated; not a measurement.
{"formula": "Y3MgAu3In2", "space_group": "Amm2", "property": "relaxed structure and formation energy", "method": {"name": "r²SCAN", "program": "our DFT code", "known_error": "On alloys and other crystals with few anions or none in our tests, it missed measured formation enthalpies by 0.05 eV per atom and volumes by 1.5% on average. Its competing phases and elements may have used one too. Put on one zero, their energies agreed within 0.13 meV per atom in nine of ten, but about one magnetic run in fifty ended in another state."}, "notes": ["A learned potential took the relaxation's first steps, and DFT finished it. No distortion of lower symmetry was looked for, except any that an order of spins or orbitals brings, so the crystal may be unstable against one.", "The values with spin–orbit coupling rest on a further run, with no atom moved. All the others leave it out. In our tests on six compounds, our DFT code and VASP differed by 0.01 eV per atom on average in the coupling's effect on the formation energy.", "The hull is built from a list of measured and predicted phases of these elements, in the same method. Most of those were relaxed by a learned potential and then loosely by DFT, which in a few left the potential's cell as it was.", "In our tests the cohesive energies of 22 transition metals missed by 0.4 eV per atom on average, and a compound carries its elements' errors in proportion.", "The states at the Fermi level are averaged over about 0.1 eV.", "A label such as Y1 counts that element's sites, in the structure's order.", "The formation energy is relative to hcp Y (ferromagnetic in r²SCAN, unlike the real metal; the moments lower that metal by about 40 meV per Y atom), hcp Mg, fcc Au and tetragonal In.", "Our list of phases has no other structure of this formula, so none was compared."], "values": {"formation_energy_eV_per_atom": -0.839, "energy_above_hull_meV_per_atom": 0, "cohesive_energy_eV_per_atom": 4.08, "band_gap_eV": 0.0, "states_at_fermi_level_per_eV_per_atom": 0.5, "unenhanced_sommerfeld_coefficient_mJ_per_K2_per_mol_of_atoms": 1.18, "density_g_per_cm3": 9.03, "volume_Å3_per_atom": 22.7, "magnetic_order": "none", "formation_energy_with_spin_orbit_eV_per_atom": -0.867, "band_gap_with_spin_orbit_eV": 0.0, "states_at_fermi_level_with_spin_orbit_per_eV_per_atom": 0.54, "dimensions_of_bonding": 3, "is_polar": true, "nearest_neighbours_Å": {"Mg–Au": 2.71, "Au–In": 2.84, "Y–Au": 3.04}, "neighbours": {"Y1": "5 Au (4 at 3.04 and 1 at 3.22 Å), 2 Mg at 3.28 Å and 4 In at 3.40 Å", "Y2": "5 Au (2 at 3.04 and 3 at 3.12 Å), 4 In (2 at 3.25 and 2 at 3.37 Å) and 2 Mg at 3.40 Å", "Mg": "4 Au (2 at 2.71 and 2 at 2.87 Å), 6 Y (2 at 3.28 and 4 at 3.40 Å) and 2 In at 3.41 Å", "Au1": "2 Mg at 2.71 Å, 4 In at 2.84 Å and 3 Y (2 at 3.12 and 1 at 3.22 Å)", "Au2": "1 Mg at 2.87 Å, 2 In at 2.95 Å and 6 Y (4 at 3.04 and 2 at 3.12 Å)", "In": "4 Au (2 at 2.84 and 2 at 2.95 Å), 6 Y (2 at 3.25, 2 at 3.37 and 2 at 3.40 Å), 1 Mg at 3.41 Å and 1 In at 3.49 Å"}, "shortest_distances_of_other_pairs_Å": {"Y–Y": 3.95, "Mg–Mg": 3.95, "Au–Au": 3.95}, "lowest_mixture_of_other_formulas": [{"formula": "YAuIn", "space_group": "P-62m", "share_of_atoms": 0.5, "formation_energy_eV_per_atom": -0.868, "structure_is_from": "the Materials Project"}, {"formula": "Y3Mg2Au3In", "space_group": "Amm2", "share_of_atoms": 0.5, "formation_energy_eV_per_atom": -0.797, "structure_is_by_analogy": true}], "energy_above_that_mixture_meV_per_atom": -6}, "structure": {"cell": {"a": 3.95, "b": 13.444, "c": 7.696}, "sites": [["Y", "2a", 0, 0, 0], ["Y", "4d", 0, 0.2042, 0.3904], ["Mg", "2b", 0.5, 0, 0.3408], ["Au", "2a", 0, 0, 0.5819], ["Au", "4e", 0.5, 0.1625, 0.0995], ["In", "4e", 0.5, 0.1297, 0.7209]], "relaxed_in": "r²SCAN", "before_relaxation": {"source": "a calculated one from the Open Quantum Materials Database", "space_group": "Amm2", "cell": {"a": 4.007, "b": 13.452, "c": 7.701}, "sites": [["Y", "2a", 0, 0, 0], ["Y", "4d", 0, 0.2043, 0.3918], ["Mg", "2b", 0.5, 0, 0.3422], ["Au", "2a", 0, 0, 0.5826], ["Au", "4e", 0.5, 0.162, 0.1005], ["In", "4e", 0.5, 0.1298, 0.721]]}}, "notes_on_the_results": {"notes": ["The relaxed crystal is itself among the listed phases, one from OQMD.", "No lower state came from starting with parallel or opposed spins."]}, "run_times": {"relaxation_and_ground_state": ["The learned potential PET-MAD, first guess at the structure, which DFT may not use (9 atoms): 16 s on 4 vCPUs (AMD EPYC).", "Our DFT code, r²SCAN single point, 9 runs (9 atoms): from 14 s (168 k-points, light settings) to 38 s (480 k-points) on 4 vCPUs (AMD EPYC), summing to 3.9 min.", "Our DFT code, r²SCAN single point, 4 runs (spin-polarised, light settings): from 14 s (9 atoms, 168 k-points) to 23 s (18 atoms, 75 k-points) on 16 vCPUs (AMD EPYC), summing to 81 s.", "Our DFT code, r²SCAN relaxation, 2 runs (9 atoms): 15 s (180 k-points, 6 steps) and 45 s (480 k-points, 7 steps) on 16 vCPUs (AMD EPYC).", "Our DFT code, r²SCAN single point with band energies (9 atoms, 210 k-points, bands at 197 k-points): 22 s on 16 vCPUs (AMD EPYC).", "Our DFT code, r²SCAN single point with density of states (9 atoms, 96 k-points, 768-point k-mesh for the density of states): 13 s on 16 vCPUs (AMD EPYC).", "Our DFT code, r²SCAN+SOC single point with density of states (9 atoms, 96 k-points, 768-point k-mesh for the density of states): 53 s on 16 vCPUs (AMD EPYC).", "Together these used 78 vCPU-minutes."]}}